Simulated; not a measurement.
{"formula": "Cu6OF11", "space_group": "P1", "property": "orbital make-up of the electronic states", "method": {"name": "r²SCAN, with Löwdin's projections of the states", "program": "our DFT code", "known_error": "In our tests on 61 crystals, our DFT code and VASP agreed within 0.05 eV on a centre and 1 point on a share nine times in ten, but another choice of orbitals often changes a share by 10 to 60% of itself, and typically moves a centre by 0.1 eV, or by 0.3 for an early metal's d and 0.7 for a metal's p."}, "notes": ["Our DFT code projects the states on free atoms' orbitals, made orthogonal by Löwdin's method, and our own script averages over energy, so counts and shares are approximate.", "A shell's centre is the mean energy of the middle 80% of its filled states, over all its element's atoms, and its marks are the means around their 10% and 90% points. Its count includes its share of the bonds, so a formally empty shell has one too.", "What a shell has below the lowest energy that is counted, as in the 2s bands of N, O and F, is left out, so its count can be short.", "Energies are from the valence-band top, and states are counted down to −12 eV. A shell may have gaps between its marks, so its centre is a mean and needn't be a level. Weight in a distant band can pull a mark far out, and the centre too.", "The shares of the highest filled and the lowest empty state are means over any states that are degenerate with them. Those within 0.3 eV can differ, since a flatter band nearby can outweigh that state.", "The rest of the states lies in shells that aren't named, such as most elements' outer s, or in no orbital, as between the atoms. Most metals' empty p shells aren't projected on, so their neighbours' counts and shares take in part of that weight.", "The remaining notes are on the crystal's structure and ground state.", "r²SCAN can choose the wrong magnetic order, or give one to a crystal that really has none."], "caution": "The crystal's structure or ground state is in some doubt; see the notes after the results.", "structure": {"cell": {"a": 5.538, "b": 5.896, "c": 6.949, "alpha": 76.39, "beta": 72.77, "gamma": 69.45}, "sites": [["Cu", "1a", 0, 0, 0], ["Cu", "1a", 0.0057, 0.0065, 0.5204], ["Cu", "1a", 0.3135, 0.3122, 0.6797], ["Cu", "1a", 0.3307, 0.3353, 0.1787], ["Cu", "1a", 0.6593, 0.6623, 0.8432], ["Cu", "1a", 0.6645, 0.668, 0.3471], ["O", "1a", 0.1118, 0.0803, 0.7198], ["F", "1a", 0.0163, 0.6051, 0.6823], ["F", "1a", 0.2363, 0.2649, 0.967], ["F", "1a", 0.3085, 0.7146, 0.0091], ["F", "1a", 0.3614, 0.9485, 0.3511], ["F", "1a", 0.4238, 0.4008, 0.3946], ["F", "1a", 0.5566, 0.5715, 0.6385], ["F", "1a", 0.6448, 0.0518, 0.6745], ["F", "1a", 0.6865, 0.2793, 0.0229], ["F", "1a", 0.7583, 0.7442, 0.0536], ["F", "1a", 0.9114, 0.927, 0.3027], ["F", "1a", 0.9723, 0.392, 0.3345]], "relaxed_in": "r²SCAN", "starting_structure": "a calculated one from the Materials Project"}, "values": {"filled_shells": {"Cu 3d": {"electrons_per_atom": 9.1, "centre_eV": -2.29, "lower_mark_eV": -5.4, "upper_mark_eV": -0.7}, "O 2p": {"electrons_per_atom": 5.0, "centre_eV": -2.6, "lower_mark_eV": -5.6, "upper_mark_eV": -0.2}, "F 2p": {"electrons_per_atom": 5.7, "centre_eV": -4.48, "lower_mark_eV": -6.5, "upper_mark_eV": -1.9}}, "shares_within_0.3_eV_of_the_valence_band_top_percent": {"Cu 3d": 61, "O 2p": 19, "F 2p": 17, "the rest": 3}, "shares_within_0.3_eV_of_the_conduction_band_bottom_percent": {"Cu 3d": 61, "F 2p": 21, "O 2p": 15, "the rest": 4}, "shares_of_the_highest_filled_state_percent": {"Cu 3d": 70, "F 2p": 22, "O 2p": 5, "the rest": 4}, "shares_of_the_lowest_empty_state_percent": {"Cu 3d": 55, "O 2p": 27, "F 2p": 14, "the rest": 5}}, "ground_state": {"method": "r²SCAN", "program": "our DFT code", "energy_above_hull_meV_per_atom": 42, "magnetic_order": "antiferromagnetic"}, "notes_on_the_results": {"notes": ["The remaining notes are on the crystal's structure and ground state.", "Against the structure on which the magnetic orders were first compared, the lowest one's relaxation shifts atoms by up to 0.15 Å.", "Without a U, the gap in r²SCAN of a compound with moments on an open d shell can be several times too narrow."]}, "run_times": {"this_property": ["Our DFT code, r²SCAN single point with density of states (36 atoms, 90 k-points, 495-point k-mesh for the density of states, spin-polarised): 13 min on 16 vCPUs (AMD EPYC)."]}}